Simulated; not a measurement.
{"formula": "Zr4CoSi", "space_group": "P4/mcc", "property": "magnetic ordering temperature, exchange couplings and magnons", "method": {"name": "r²SCAN linear response, with a classical Monte Carlo", "program": "The DFT code and UppASD 6.0.2"}, "notes": ["The spins are turned slightly, with all the electrons free to relax, and the energy is mapped on E = −Σ J e·e over pairs of unit vectors, so a positive J favours parallel spins.", "The model leaves out anisotropy, which can hold a collinear order against a small gain.", "The Curie–Weiss temperature is much rougher than an ordering temperature, and can have the wrong sign where couplings compete.", "A coupling's neighbours are the number of such pairs that an atom of its first site has, on average.", "The remaining notes are on the crystal's structure and ground state.", "r²SCAN puts the magnetic metals Cr, Fe and Co too low in energy beside many of their compounds, so one that has been made can seem unstable, most of all where that element is among its competing phases.", "r²SCAN can give a metal moments that are too large, or that the real one lacks, and can choose the wrong order."], "caution": "Some of these results are doubtful; see the notes after them.", "structure": {"cell": {"a": 6.517, "c": 5.36}, "sites": [["Zr", "8m", 0.1558, 0.3297, 0], ["Co", "2a", 0, 0, 0.25], ["Si", "2c", 0.5, 0.5, 0.25]], "relaxed_in": "r²SCAN", "starting_structure": "a calculated one from the Alexandria database"}, "values": {"curie_temperature_K": null, "mean_field_temperature_K": null, "curie_weiss_temperature_K": 74, "model_keeps_the_order": false, "magnon_bandwidth_meV": null, "mean_spins_by_hirshfeld_partitioning_μB": {"Co": 0.48}, "chief_couplings": [{"pair": "Co–Co", "distance_Å": 2.68, "neighbours": 2, "J_meV": 3.66}, {"pair": "Co–Co", "distance_Å": 5.36, "neighbours": 2, "J_meV": 2.07}, {"pair": "Co–Co", "distance_Å": 6.52, "neighbours": 4, "J_meV": -0.9}, {"pair": "Co–Co", "distance_Å": 7.05, "neighbours": 8, "J_meV": 0.2}, {"pair": "Co–Co", "distance_Å": 8.04, "neighbours": 2, "J_meV": 1.34}, {"pair": "Co–Co", "distance_Å": 9.6, "neighbours": 8, "J_meV": 0.26}, {"pair": "Co–Co", "distance_Å": 10.72, "neighbours": 2, "J_meV": 0.52}]}, "ground_state": {"method": "r²SCAN", "program": "dft", "energy_above_hull_meV_per_atom": 79, "magnetic_order": "ferrimagnetic", "kind_of_order_is_decided_in_this_method": false}, "notes_on_the_results": {"notes": ["In this calculation it is a metal. The moment on Zr (0.14 μB) counts as induced, and not as a spin. Induced moments are by Hirshfeld's partitioning. The spins of Co are given the atoms' own moments, by Hirshfeld's partitioning, since the DFT code's figure for the moment that turns with each is much smaller, or of the other sign. The magnons depend on that choice, and are rough.", "All of one atom's couplings add up to: Co +19.1 meV. The model fades them out between 12 and 24 Å, and each sum is of the faded ones, though the chief couplings are given whole. Couplings that aren't listed change these sums markedly.", "Cooled in UppASD, the model ends in another collinear order, 2.4 meV per spin below this order. That gain is 20.2% of the cooled state's energy. In that state the Co–Co pairs at 6.52 Å that are parallel in this order have a mean cosine of −1.00, and the Co–Co pairs at 7.05 Å that are parallel in this order have a mean cosine of −1.00.", "In a classical Monte Carlo (UppASD) the cooled state orders at 77 K, against 92 K in mean field. Since that state isn't the collinear order that was calculated, neither of its temperatures is given as a value. Couplings from small turns may not hold so far from the calculated order, so they suggest only that turning some spins would lower it. Moments this small change their size as they turn, which the model leaves out, so the temperatures may be wrong by a factor of two or more.", "The response is on a k-mesh of 432 points, with a smearing of 0.1 eV.", "A metal's distant couplings converge slowly. In our test on 142 metals of up to 16 atoms, by the force theorem, a k-mesh 1.5 times as fine, with the couplings faded out by 36 Å, changed the mean-field temperature by a median 1%. It changed those stiffnesses and magnon speeds that we would give as values by a median 3%, and one in ten by over 14%, and it reversed the order's stability against small turns in 9 of the metals.", "The remaining notes are on the crystal's structure and ground state.", "The magnetic order is undecided, since the lowest states are too close to rank with confidence."]}, "run_times": {"this_property": ["r²SCAN single point (12 atoms, 72 k-points, spin-polarised, light settings): 12 s on 4 vCPUs (AMD EPYC).", "r²SCAN single point with exchange couplings (12 atoms, 432 k-points, spin-polarised): 28 min on 8 vCPUs (Intel Xeon).", "UppASD, classical Heisenberg Monte Carlo temperature scan with the model's ground state (2 spins and 516 couplings per cell, supercells of some thousands of spins): 4.8 min on 2 vCPUs (AMD EPYC).", "Together these used 3.9 vCPU-hours."]}}